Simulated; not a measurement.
{"formula": "Rb2PtI6", "space_group": "Fm-3m", "property": "phonon spectrum", "method": {"name": "harmonic phonons by finite displacements in r²SCAN+rVV10", "program": "Our DFT code for the forces and phonopy 4.13 for the interpolation, with our own scripts for the force constants and sums", "known_error": "In our tests of r²SCAN, 11 of 136 crystals with a measured structure had an imaginary mode, and in 7 crystals whose lowest mode was at 20i to 73i cm⁻¹, VASP's lay within 9 cm⁻¹ of it."}, "notes": ["The force constants are from frozen waves at 3 distinct wavevectors, on a superlattice that is at least 15 Å across.", "The LO–TO splitting is from Born charges and ε∞ found by perturbation theory in our DFT code with r²SCAN.", "The optical frequencies at Γ are without the shift of the longitudinal modes.", "The zone's boundary is listed only where a wave doubles the cell.", "The dispersion's lines are in the reciprocal axes of the conventional cell, and run from Γ up to the wave that doubles the primitive cell. A point with * is interpolated, which is least sure for the lowest branches, and can make a real mode imaginary. At ζ = 0 the longitudinal modes have their shift for that direction.", "A negative frequency is an imaginary one.", "The values leave out spin–orbit coupling."], "caution": "Some of these results are doubtful; see the notes after them.", "values": {"has_imaginary_modes": true, "most_imaginary_frequency_cm-1": -16, "most_imaginary_at": "Γ", "highest_frequency_cm-1": 184, "optical_frequencies_at_gamma_cm-1": [-16, -16, -16, 46, 46, 46, 50, 50, 50, 60, 60, 60, 81, 81, 81, 91, 91, 91, 131, 131, 156, 182, 182, 182], "highest_longitudinal_frequency_at_gamma_cm-1": 184, "frequencies_at_zone_boundary_cm-1": {"X": [-14, 30, 30, 32, 32, 42, 49, 50, 50, 50, 50, 59, 64, 64, 65, 70, 70, 80, 90, 90, 91, 131, 135, 150, 172, 177, 177], "L": [18, 18, 22, 22, 22, 44, 49, 49, 49, 49, 53, 53, 58, 65, 65, 76, 76, 76, 87, 87, 98, 133, 133, 152, 173, 173, 184]}, "dispersion_cm-1": {"(ζ, 0, 0)": {"ζ = 0": [-16, -16, -16, 0, 0, 0, 46, 46, 46, 50, 50, 60, 60, 60, 62, 81, 81, 81, 91, 91, 93, 131, 131, 156, 182, 182, 184], "ζ = 1/2*": [-15, 19, 19, 21, 21, 29, 47, 48, 48, 51, 51, 60, 61, 61, 63, 77, 77, 81, 91, 91, 91, 131, 133, 153, 178, 179, 179], "ζ = 1": [-14, 30, 30, 32, 32, 42, 49, 50, 50, 50, 50, 59, 64, 64, 65, 70, 70, 80, 90, 90, 91, 131, 135, 150, 172, 177, 177]}, "(ζ, ζ, 0)": {"ζ = 0": [-16, -16, -16, 0, 0, 0, 46, 46, 46, 50, 50, 60, 60, 60, 62, 81, 81, 81, 91, 91, 93, 131, 131, 156, 182, 182, 184], "ζ = 1/2*": [18, 20, 20, 24, 27, 37, 46, 50, 52, 52, 52, 56, 58, 61, 66, 76, 76, 77, 87, 91, 94, 132, 133, 152, 174, 177, 181], "ζ = 1": [-14, 30, 30, 32, 32, 42, 49, 50, 50, 50, 50, 59, 64, 64, 65, 70, 70, 80, 90, 90, 91, 131, 135, 150, 172, 177, 177]}, "(ζ, ζ, ζ)": {"ζ = 0": [-16, -16, -16, 0, 0, 0, 46, 46, 46, 50, 50, 60, 60, 60, 62, 81, 81, 81, 91, 91, 93, 131, 131, 156, 182, 182, 184], "ζ = 1/4*": [9, 10, 10, 13, 13, 29, 47, 47, 49, 51, 51, 57, 61, 62, 62, 79, 79, 79, 89, 89, 95, 132, 132, 154, 178, 178, 184], "ζ = 1/2": [18, 18, 22, 22, 22, 44, 49, 49, 49, 49, 53, 53, 58, 65, 65, 76, 76, 76, 87, 87, 98, 133, 133, 152, 173, 173, 184]}}, "density_of_states": {"bin_width_cm-1": 10, "percent_of_modes": [1, 5, 9, 5, 9, 16, 9, 10, 6, 6, 0, 0, 0, 7, 0, 4, 0, 9, 2], "percent_imaginary": 1.5}, "mean_frequency_cm-1": null, "zero_point_energy_meV_per_atom": null, "vibrational_entropy_J_per_K_mol_atoms": null, "isochoric_heat_capacity_J_per_K_mol_atoms": null}, "structure": {"cell": {"a": 11.178}, "sites": [["Rb", "8c", 0.25, 0.25, 0.25], ["Pt", "4a", 0, 0, 0], ["I", "24e", 0.2403, 0, 0]], "relaxed_in": "r²SCAN+rVV10", "starting_structure": "a measured one from the Crystallography Open Database"}, "ground_state": {"method": "r²SCAN+rVV10", "program": "our DFT code", "energy_above_hull_meV_per_atom": 0, "magnetic_order": "none"}, "notes_on_the_results": {"notes": ["There are imaginary modes at 2 of the 3 wavevectors that were calculated. The lowest calculated mode is 16i cm⁻¹ at Γ. It has 100% of its kinetic energy on I. I moves furthest. So the crystal would probably distort at 0 K, unless zero-point motion prevents it. Heat can make such a structure stable, which harmonic phonons can't show.", "The sums over the modes don't count as values, since they need every mode to be real. With every imaginary mode, which is 1.5% of all, taken as a real one of the same size, the sums over the zone give a mean frequency of 77 cm⁻¹, a zero-point energy of 14.4 meV per atom, and at 298 K an entropy of 55.4 and a heat capacity of 24.5 J/(K·mol of atoms). The lowest gap in the spectrum runs from 98 to 131 cm⁻¹.", "The remaining notes are on the crystal's structure and ground state.", "An estimate puts this formula's other structure higher. It rests on a stored DFT result in our DFT code's r²SCAN, shifted by a fit to the scale of our DFT code's r²SCAN+rVV10. Only the shift depends on a structure that a learned potential relaxed.", "In r²SCAN+rVV10, a gap as narrow as this crystal's is often half the real one, or less."]}, "run_times": {"this_property": ["Our DFT code, r²SCAN+rVV10 single point (9 atoms, 6×6×6 k-mesh): 14 s on 4 vCPUs (AMD EPYC).", "Our DFT code, r²SCAN+rVV10 single point, 11 runs: from 23 s (9 atoms, 6×6×6 k-mesh) to 62 s (18 atoms, 108 k-points) on 16 vCPUs (AMD EPYC), summing to 8.0 min.", "Our DFT code, r²SCAN DFPT permittivity and Born charges with their ground state (9 atoms, 5×5×5 k-mesh, 7×7×7 k-mesh for the density and further k-points of its own for the field's response): 81 s on 16 vCPUs (AMD EPYC).", "phonopy, phonon spectrum and thermal properties from given force constants (9 atoms): 3 s on 4 vCPUs (AMD EPYC).", "phonopy, phonon density of states from given force constants (9 atoms): 2 s on 4 vCPUs (AMD EPYC).", "phonopy, phonon dispersion from given force constants (9 atoms): 2 s on 4 vCPUs (AMD EPYC).", "Together these used 2.5 vCPU-hours."]}}